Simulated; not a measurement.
{"formula": "Zr5Co2Pd", "space_group": "I4/mcm", "property": "magnetic ground state among collinear orders", "method": {"name": "r²SCAN", "program": "dft", "known_error": "On metals of V to Ni other than oxides and halides in our tests, it told rightly whether a magnet has a net moment or is an antiferromagnet in 82 of 96, made strong magnets' net moments 14% too large on average, and gave moments to 13 of 22 that have no magnetic order. Its competing phases and elements may have used any of our builds. Put on one zero, their energies agreed within 0.13 meV per atom in nine of ten, but about one magnetic run in fifty ended in another state."}, "notes": ["The moments are spins alone, and a site's is that within a sphere whose radius is about 0.4 of its atom's shortest bond.", "r²SCAN puts the magnetic metals Cr, Fe and Co too low in energy beside many of their compounds, so one that has been made can seem unstable, most of all where that element is among its competing phases.", "Plain r²SCAN's moments in the antiferromagnetic metals that we tested were about right where the measured ones are large, but 1 to 2 μB too high where those are about 2 μB or less. Plain r²SCAN also gives moments, small or large, to many metals that have no magnetic order."], "caution": "Some of these results are doubtful; see the notes after them.", "structure": {"cell": {"a": 7.267, "c": 11.246}, "sites": [["Zr", "4c", 0, 0, 0], ["Zr", "16l", 0.1562, 0.6562, 0.1411], ["Co", "8h", 0.3718, 0.8718, 0], ["Pd", "4a", 0, 0, 0.25]], "relaxed_in": "r²SCAN", "starting_structure": "a calculated one from the Alexandria database"}, "values": {"magnetic_order": "antiferromagnetic", "kind_of_order_is_decided_in_this_method": false, "net_moment_μB_per_formula_unit": 0.0, "site_moments_μB": {"Co": [0.39, -0.39]}, "list_of_orders": [{"order": "the ground state's order (spins opposed in all of the Co–Co pairs at 2.64 Å, half at 4.04 Å and none at 6.15 Å)", "energy_meV_per_magnetic_atom": -0.7}, {"order": "spins opposed in none of the Co–Co pairs at 2.64 Å, all at 4.04 Å and all at 6.15 Å", "energy_meV_per_magnetic_atom": -0.5}, {"order": "spins opposed in none of the Co–Co pairs at 2.64 Å, all at 4.04 Å and none at 6.15 Å", "energy_meV_per_magnetic_atom": -0.1}, {"order": "no moments", "energy_meV_per_magnetic_atom": 0}]}, "ground_state": {"method": "r²SCAN", "program": "dft", "energy_above_hull_meV_per_atom": 65}, "notes_on_the_results": {"notes": ["By their coarse meshes of k-points, the list's energies can be several meV off.", "The magnetic order is undecided, since the lowest states are too close to rank with confidence. The values are for one of them. Spins are opposed in all of the Co–Co pairs at 2.64 Å. The spins form (100) layers 1.9 Å apart, two up and two down. DFT often gives a metal weak moments that the real one lacks, so this one's may not be real.", "This is the lowest state found from ten collinear starts. The list's distances and energies, per Co, are from rougher runs with fewer k-points, on the structure relaxed from parallel spins. With the full k-points, and relaxed only where that promised a gain, this state lies 1.0 meV per Co below the state without moments. Relaxing this order promised next to no gain, so its structure is the one to which the parallel start relaxed."]}}